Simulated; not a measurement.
{"formula": "ZrCuGa", "space_group": "P-6m2", "property": "relaxed structure and formation energy", "method": {"name": "r²SCAN", "program": "dft", "known_error": "On alloys and other crystals with few anions or none in our tests, it missed measured formation enthalpies by 0.05 eV per atom and volumes by 1.5% on average. Its competing phases and elements may have used any of our builds. Put on one zero, their energies agreed within 0.13 meV per atom in nine of ten, but about one magnetic run in fifty ended in another state."}, "notes": ["A learned potential took the relaxation's first steps, and DFT finished it. No distortion of lower symmetry was looked for, except any that an order of spins or orbitals brings, so the crystal may be unstable against one.", "The hull is built from a list of measured and predicted phases of these elements, in the same method. Most of those were relaxed by a learned potential and then loosely by DFT, which in a few left the potential's cell as it was.", "In our tests the cohesive energies of 22 transition metals missed by 0.4 eV per atom on average, and a compound carries its elements' errors in proportion.", "The states at the Fermi level are averaged over about 0.1 eV.", "A label such as Zr1 counts that element's sites, in the structure's order.", "The formation energy is relative to ω-Zr (lower in r²SCAN than its usual form), fcc Cu and α-Ga."], "structure": {"cell": {"a": 4.163, "c": 6.599}, "sites": [["Zr", "1a", 0, 0, 0], ["Zr", "1b", 0, 0, 0.5], ["Cu", "2h", "1/3", "2/3", 0.2064], ["Ga", "2i", "2/3", "1/3", 0.2706]], "relaxed_in": "r²SCAN", "before_relaxation": {"source": "a calculated one from the Alexandria database", "space_group": "P-6m2", "cell": {"a": 4.218, "c": 6.572}, "sites": [["Zr", "1a", 0, 0, 0], ["Zr", "1b", 0, 0, 0.5], ["Cu", "2h", "1/3", "2/3", 0.2111], ["Ga", "2i", "2/3", "1/3", 0.2684]]}}, "values": {"formation_energy_eV_per_atom": -0.512, "energy_above_hull_meV_per_atom": 0, "cohesive_energy_eV_per_atom": 4.65, "band_gap_eV": 0.0, "states_at_fermi_level_per_eV_per_atom": 0.24, "unenhanced_sommerfeld_coefficient_mJ_per_K2_per_mol_of_atoms": 0.57, "density_g_per_cm3": 7.53, "volume_Å3_per_atom": 16.51, "magnetic_order": "none", "dimensions_of_bonding": 3, "is_polar": false, "nearest_neighbours_Å": {"Cu–Ga": 2.44, "Zr–Cu": 2.76, "Zr–Ga": 2.84}, "neighbours": {"Zr1": "6 Cu at 2.76 Å, 6 Ga at 2.99 Å and 2 Zr at 3.30 Å", "Zr2": "6 Ga at 2.84 Å, 6 Cu at 3.09 Å and 2 Zr at 3.30 Å", "Cu": "3 Ga at 2.44 Å, 1 Cu at 2.72 Å and 6 Zr (3 at 2.76 and 3 at 3.09 Å)", "Ga": "3 Cu at 2.44 Å, 6 Zr (3 at 2.84 and 3 at 2.99 Å) and 1 Ga at 3.03 Å"}, "lowest_mixture_of_other_formulas": [{"formula": "Zr2CuGa2", "space_group": "C2/m", "share_of_atoms": 0.653, "formation_energy_eV_per_atom": -0.59, "structure_is_from": "Alexandria"}, {"formula": "Zr6Cu16Ga7", "space_group": "Fm-3m", "share_of_atoms": 0.299, "formation_energy_eV_per_atom": -0.352, "structure_is_by_analogy": true}, {"formula": "Zr14Cu51", "space_group": "P-6", "share_of_atoms": 0.048, "formation_energy_eV_per_atom": -0.176, "structure_is_from": "the Materials Project"}], "energy_above_that_mixture_meV_per_atom": -13}, "notes_on_the_results": {"notes": ["Another structure of this formula, one from Alexandria in space group Imm2, lies 7 meV per atom above the crystal.", "The relaxed crystal is itself among the listed phases, one built by analogy with a form of ZrAuGa.", "No lower state came from starting with parallel spins.", "Its electrons could fill whole bands, but these overlap the next by at least 0.79 eV."]}, "run_times": {"relaxation_and_ground_state": ["The learned potential PET-MAD, first guess at the structure, which DFT may not use (6 atoms): 12 s on 4 vCPUs (Intel Xeon).", "r²SCAN single point, 5 runs (6 atoms): from 9 s (486 k-points, light settings) to 23 s (1,152 k-points) on 4 vCPUs (Intel Xeon), summing to 77 s.", "r²SCAN relaxation (6 atoms, 486 k-points, 5 steps): 17 s on 4 vCPUs (Intel Xeon).", "r²SCAN single point with band energies (6 atoms, 600 k-points, bands at 188 k-points): 30 s on 4 vCPUs (Intel Xeon).", "Together these used 9.1 vCPU-minutes."]}}